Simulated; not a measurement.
{"step": "Al(CH3CH(CH2)CH3)2(acac)* → Al(CH3CH(CH2)CH3)2* + acac*", "abbreviations": {"CH3CH(CH2)CH3": "isobutyl, C4H9", "acac": "acetylacetonate, C5H7O2"}, "face": "RhAl(110)", "about": "Part of a network of reactions for the thermal atomic layer deposition of RhAl on itself. The slab was cut from the crystal at rev-vdW-DF2's lattice (a = 2.990 Å), and is 6.4 Å thick, with its lowest 50% of atoms held and Al and Rh outermost. In rev-vdW-DF2 it had the lowest surface energy of 8 endings of 5 low-index faces that aren't polar, each in its smallest cell, at chemical potentials midway between those of the film's equilibria with its two neighbouring solids. In rev-vdW-DF2's tests of this slab with Cl, CO and an adatom, a finer k-mesh than the energies' moved an energy of adsorption by up to 0.04 eV (2.3%), a wider cell (where the site was the same) by 0.009 eV (0.5%), and more held layers by 0.06 eV (3.7%), where the percentages are of those energies' mean size.", "method": "Plane-wave PAW DFT in our DFT code. rev-vdW-DF2 made the structures and vibrations, from starts that learned potentials proposed, and r²SCAN+rVV10, optB88-vdW and RPBE are single points on those structures. optB88-vdW is close kin to rev-vdW-DF2, so their agreement shows little, and RPBE has no dispersion, so it binds large fragments too weakly. A star marks what is adsorbed. Each fragment is alone in its cell on a clean face, where a film that grows is crowded and rough. Energies are electronic, with no zero-point energy unless they say so. The slab is Al56Rh56, with its lowest 56 atoms held, in a cell of 1.77 nm² by 27.5 Å, with a dipole correction. Its k-mesh is 2×2 shifted for structures and 2×2 shifted for energies, which are extrapolated from a Gaussian smearing of 0.2 eV. Each energy had a search for lower electronic states. rev-vdW-DF2's also tested for a magnet, and the other methods have spin only where it found one. Wavenumbers are with the slab held still, so by the reduced mass the stretch of a bond to one of its atoms is too low, by up to about half where that atom is much the lighter. Reactants and products are each at their lowest found, and apart, from runs that aren't among those timed here. Free molecules and solids were relaxed in rev-vdW-DF2 too, in cells and meshes of their own, and each method has one cutoff for them and the slab. Atoms count as bonded within 1.22 times the sum of their covalent radii plus 0.1 Å, and hollows of different stacking aren't told apart.", "search": "The learned potential PET-MAD began 64 scans, and refined the lowest. Another learned potential climbed from 32 copies of the lowest tops. DFT tried 1 of the lowest paths, and a lower one may exist. Moves between sites and conformers are taken to be faster than the step. One calculator jumped between all these structures, which is the likely cause of any warning on its trajectory's energy.", "known_errors": ["Against 15 barriers of small molecules on Ru, Rh, Ir and NiAl, derived from measurements (three are those of functionals that match molecular beams, one of them RPBE), the mean absolute error was 0.41 eV (46% of the mean size) in rev-vdW-DF2, 0.50 (55%) in r²SCAN+rVV10, 0.35 (39%) in optB88-vdW and 0.16 (18%) in RPBE. On average rev-vdW-DF2 put the 7 from the gas 0.56 eV (77%) too low, the 5 splittings on the surface 0.29 eV (31%) too low and the 3 recombinations 0.28 eV (22%) too high. In rev-vdW-DF2, 29 differences between them of over 0.2 eV (0.87 on average) were 58% off, and 86% had the right sign. So rev-vdW-DF2 missed our pass mark (0.2 eV and 25%, with differences under 50% off and 85% right in sign). RPBE met it. Trends between faces are barely tested. No measured case had a halogen, a precursor or a large ligand, or was on Mo or a silicide.", "In all 26 whole reactions that were checked against tabulated enthalpies (of metal halides, carbonyls and RuO₄), all four methods put the way from the gaseous precursor to the film too far uphill, by a mean 1.6 to 1.9 eV a molecule (47% to 57% of the mean size). Their spread doesn't show this error, and how it's shared among the steps is unknown.", "A random 162 steps were searched again on PET-MAD alone, about three times as hard and from another seed. In rev-vdW-DF2 its top was over 0.1 eV lower (about 14% of a typical barrier) in 24, and that much higher in 11. Only 10 of the lower ones were converged saddles that lead to the products, and those were at most 0.5 eV lower.", "As a test of the program alone, VASP made r²SCAN+rVV10 single points on the same structures for 1099 steps of smaller fragments without spin. Its barriers differed from our DFT code's by a mean 0.004 eV (0.6% of their mean size), and by at most 0.03."], "outcome": "The top is a saddle that was converged on DFT's forces, with a negative curvature along its mode. DFT relaxations from its two sides gave the structures before and after it. Those could stop at 0.05 eV/Å, so either may be a shelf and no true minimum. It's the highest point of a path of several stages, not all of which DFT followed.", "top_above_the_reactants_eV": {"rev-vdW-DF2": 1.09, "r²SCAN+rVV10": 1.19, "optB88-vdW": 0.96, "RPBE": 0.45, "range": "0.74 eV, 80% of their mean size (0.23 eV without RPBE)"}, "top_above_the_free_molecule_eV": {"rev-vdW-DF2": -0.7, "r²SCAN+rVV10": -0.94, "optB88-vdW": -0.89, "RPBE": 1.46, "range": "2.40 eV, 241% of their mean size (0.24 eV without RPBE)", "signs": "differ, but only by RPBE's"}, "reaction_energy_eV": {"rev-vdW-DF2": 0.38, "r²SCAN+rVV10": 0.45, "optB88-vdW": 0.44, "RPBE": 0.3, "range": "0.15 eV, 38% of their mean size (0.07 eV without RPBE)", "signs": "agree"}, "rates": {"about": "By transition-state theory, at kT/h over the highest in free energy of the top and the two sides, with no tunnelling, diffusion or count of equivalent paths. Where two fragments meet, a constant is per site, and is to be multiplied by both coverages. The adsorbate's atoms vibrate harmonically on a rigid slab, with imaginary modes and those under 50 cm⁻¹ raised to that, which understates the entropy of what is loosely bound.", "°C": [200, 300, 400], "forward": {"rev-vdW-DF2_zero_point_change_to_the_top_eV": -0.02, "rev-vdW-DF2_prefactor_over_the_top_at_300_°C_per_s": "4.4e+15", "log10_rate_constant_per_s": {"rev-vdW-DF2": [4.1, 6.3, 7.8], "r²SCAN+rVV10": [3.1, 5.4, 7.0], "optB88-vdW": [5.6, 7.4, 8.8], "RPBE": [10.9, 11.9, 12.5], "range": [7.8, 6.5, 5.5], "range_without_RPBE": [2.5, 2.0, 1.8]}}, "backward": {"rev-vdW-DF2_zero_point_change_to_the_top_eV": 0.05, "rev-vdW-DF2_prefactor_over_the_top_at_300_°C_per_s": "1.9e+14", "log10_rate_constant_per_s": {"rev-vdW-DF2": [6.1, 7.6, 8.6], "r²SCAN+rVV10": [5.9, 7.4, 8.5], "optB88-vdW": [8.2, 9.3, 10.1], "RPBE": [12.1, 12.6, 12.9], "range": [6.2, 5.2, 4.4], "range_without_RPBE": [2.3, 1.9, 1.6]}}, "from_the_gas": {"about": "Of an ideal gas that is trapped at every collision, and then either leaves or takes this step, on 15 sites a nm².", "collisions_per_site_and_s_at_10_Pa": [5200.0, 4700.0, 4400.0], "log10_chance_per_collision": {"rev-vdW-DF2": [0.0, -0.1, -0.4], "r²SCAN+rVV10": [0.0, 0.0, 0.0], "optB88-vdW": [0.0, 0.0, 0.0], "RPBE": [-21.2, -18.4, -16.4], "range": [21.2, 18.4, 16.4], "range_without_RPBE": [0.0, 0.1, 0.4]}}}, "in_rev-vdW-DF2": {"apart": {"Al(CH3CH(CH2)CH3)2(acac)*": "H to 1 Rh; C to 1 Rh (×2); O to 1 Al (×2); C to 1 Al and 1 Rh", "Al(CH3CH(CH2)CH3)2*": "Al to 1 Rh", "acac*": "O to 1 Al; C to 1 Rh (×2); O to 1 Al and 1 Rh"}, "along_the_path": {"before": {"eV_against_the_top_on_the_structures_mesh": -0.3, "parting_Al1–O33_Å": 1.97, "bonded": "Al to 1 Al and 1 Rh; O to 1 Al (×2)"}, "top": {"eV_against_the_top_on_the_structures_mesh": 0.0, "parting_Al1–O33_Å": 3.75, "bonded": "Al to 1 Rh; O to 1 Al (×2)"}, "after": {"eV_against_the_top_on_the_structures_mesh": -0.05, "parting_Al1–O33_Å": 4.04, "bonded": "Al to 1 Rh; O to 1 Al; O to 1 Al and 1 Rh"}}, "at_the_top": {"bonds_to_the_slab_Å": {"Al1–Rh(s)": [2.46], "O33–Al(s)": [1.88], "O41–Al(s)": [1.86]}, "own_bonds_Å": {"Al1–C2": 2.01, "C2–C5": 1.53, "C5–H6": 1.14, "C5–C7": 1.53, "C5–C11": 1.53, "Al1–C15": 2.0, "C15–C18": 1.54, "C18–C20": 1.53, "C18–C24": 1.53, "C28–C32": 1.5, "C32–O33": 1.29, "C32–C34": 1.4, "C34–C36": 1.4, "C36–C37": 1.49, "C36–O41": 1.29}, "bader_charge_e": -0.42, "bader_charges_e": {"Al1": 2.03, "C2": -0.66, "C5": 0.07, "C7": 0.01, "C11": 0.03, "C15": -0.66, "C18": 0.09, "C20": 0.03, "C24": 0.02, "C28": 0.01, "C32": 0.73, "O33": -1.32, "C34": -0.03, "C36": 0.74, "C37": 0.0, "O41": -1.34}, "work_function_eV": {"clean": 5.02, "with_it": 4.28}, "d_band_centre_of_the_bonded_atoms_when_clean_eV": -1.62, "largest_move_of_a_slab_atom_Å": 0.23, "wavenumbers_cm-1": "17i 32 40 41 48 53 62 69 78 83 87 92 102 111 121 128 144 153 164 182 194 211 228 243 252 253 271 287 333 335 364 367 388 410 424 428 488 510 545 583 611 624 628 640 788 805 812 888 896 927 928 936 938 938 948 987 989 991 999 1009 1020 1035 1042 1123 1139 1148 1153 1168 1180 1184 1252 1255 1261 1296 1306 1322 1336 1338 1341 1343 1356 1359 1372 1382 1396 1403 1418 1425 1427 1427 1431 1438 1442 1448 1449 1452 1500 1514 2438 2850 2864 2864 2888 2900 2909 2915 2920 2920 2925 2925 2963 2975 2977 2982 2982 2987 2994 2999 2999 3024 3046 3053 3113", "structure_Å": "Al1 0.00 0.00 2.28; C2 0.80 1.54 3.29; H3 0.16 2.40 2.97; H4 0.59 1.41 4.36; C5 2.27 1.92 3.12; H6 2.57 1.73 2.03; C7 2.55 3.40 3.39; H8 3.61 3.66 3.22; H9 2.30 3.64 4.44; H10 1.93 4.05 2.75; C11 3.18 1.04 3.97; H12 4.25 1.21 3.73; H13 2.96 -0.02 3.83; H14 3.03 1.28 5.04; C15 -1.38 -1.00 3.33; H16 -1.37 -2.06 3.02; H17 -2.35 -0.61 2.94; C18 -1.37 -0.88 4.86; H19 -1.38 0.20 5.12; C20 -2.62 -1.51 5.48; H21 -2.65 -2.59 5.25; H22 -3.54 -1.06 5.08; H23 -2.63 -1.41 6.58; C24 -0.10 -1.49 5.46; H25 -0.07 -1.36 6.55; H26 -0.07 -2.58 5.26; H27 0.81 -1.05 5.03; C28 4.90 -2.25 3.59; H29 5.15 -1.19 3.71; H30 5.65 -2.68 2.90; H31 4.98 -2.77 4.56; C32 3.55 -2.41 2.96; O33 3.34 -1.67 1.92; C34 2.65 -3.35 3.49; H35 2.96 -3.89 4.38; C36 1.42 -3.70 2.92; C37 0.60 -4.83 3.45; H38 -0.44 -4.50 3.62; H39 1.01 -5.27 4.36; H40 0.54 -5.60 2.65; O41 0.97 -3.08 1.88; Rh(s) 0.29 -0.34 -0.13; Al(s) 2.70 -1.21 0.22; Al(s) 0.27 -2.93 0.16"}}, "notes": ["Whatever has over nine atoms other than H is in a wider cell than the rest. Each energy is taken against its own cell's clean slab.", "In RPBE the reactant lies above the free molecule at this structure, so that method's rates here mean little.", "No barrier was sought between the gas and its adsorbed state."], "run_times": ["a search for a fragment's poses with the learned potential PET-MAD (153 atoms): 2,138 s on 16 vCPUs (Intel Xeon).", "a search for a step's saddles with the learned potential PET-MAD (153 atoms): 6,307 s on 16 vCPUs (Intel Xeon).", "rev-vdW-DF2 search for a saddle and its ends in our DFT code, with the learned potential PET-MAD choosing the steps (153 atoms): 1,288 s on 16 vCPUs (AMD EPYC).", "rev-vdW-DF2 relaxation of a slab in our DFT code (112 atoms): 67 s on 16 vCPUs (AMD EPYC).", "rev-vdW-DF2 single point on a slab in our DFT code, with a search for lower electronic states, 3 runs (112 to 153 atoms): 45 to 1,236 s each on 16 vCPUs (AMD EPYC, Intel Xeon).", "r²SCAN+rVV10 single point on a slab in our DFT code, with a search for lower electronic states, 2 runs (112 to 153 atoms): 139 to 207 s each on 16 vCPUs (AMD EPYC).", "optB88-vdW single point on a slab in our DFT code, with a search for lower electronic states, 2 runs (112 to 153 atoms): 38 to 308 s each on 16 vCPUs (AMD EPYC, Intel Xeon).", "RPBE single point on a slab in our DFT code, with a search for lower electronic states, 2 runs (112 to 153 atoms): 48 to 157 s each on 16 vCPUs (AMD EPYC, Intel Xeon).", "searches for saddles and their ends with a learned potential, and not DFT (153 atoms): 35 s on one shared H100.", "rev-vdW-DF2 force constants of an adsorbate by finite differences in our DFT code, 7 runs (153 atoms): 1,084 to 3,688 s each on 16 vCPUs (AMD EPYC, Intel Xeon)."]}